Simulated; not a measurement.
{"title": "On MgF₂(110), one Mg atom takes 1 TMEDA", "sort": "ligand addition", "process": "A model of a step in thermal atomic layer etching. Materials and reagents are varied systematically, so this pair needn't be a known or workable etch.", "surface": "MgF₂(110). The reacting atom is one of the top Mg atoms, chosen for its low coordination. It starts with 5 F as neighbours, of which no F is terminal.", "notation": "Each energy is that of its equation's right side less the left, so it's negative where energy is released. What isn't in square brackets is a gas. TMEDA is tetramethylethylenediamine.", "series": [{"series": "On fluorides and fluorinated surfaces, a metal atom takes 1 TMEDA", "what_changes": "the surface", "here": "MgF₂(110)"}, {"series": "On the (110) face of a rutile difluoride, a metal atom takes 1 TMEDA", "what_changes": "the compound", "here": "MgF₂"}, {"series": "On MgF₂(110), one Mg atom takes 1 of a neutral base", "what_changes": "the ligand", "here": "TMEDA"}], "method": {"slab": "The slab was cut from the crystal, at r²SCAN+rVV10's lattice, as a stoichiometric and nonpolar one whose ending the learned potential PET-MAD chose. Both its sides were relaxed in r²SCAN+rVV10 before its lowest atoms were held. For this record DFT relaxed all but the 40 held atoms of the slab's 144 (Mg₄₈F₉₆), in a periodic cell of 13.02 by 13.78 Å at 62° (1.58 nm²) that is 30 Å high.", "dft": "Plane-wave PAW DFT in our DFT code, with a cutoff of 570 eV (around which the plane waves fade out), the Γ point alone, Gaussian smearing of 0.02 eV and a dipole correction. Each gas is one molecule in a box, at the same cutoff. Structures were converged on r²SCAN+rVV10's own forces, to 0.03 eV/Å unless a doubt says otherwise, by our optimiser, in which a learned potential only chooses the next point. Each energy is then a single point with a search for lower electronic states, magnetic ones included. The values in HSE06-D3(BJ), rev-vdW-DF2, RPBE and ωB97M-V are such single points on r²SCAN+rVV10's structures, and not those methods' own minima or saddles. RPBE has no dispersion term, so can put a state that dispersion binds, as it does a large adsorbed molecule, far too high.", "search": "Each changed surface was searched with the potential PET-MAD-S 1.6, learned from r²SCAN without spin, with D3(BJ) added, in 144 to 528 relaxations from random starts, short hot dynamics, ligands placed anew and hops of anions. Only forms in which every ligand is whole and bonded to the reacting atom, and no other metal atom has moved by over 1.6 Å, were counted. Those counts include a deeper search, from new starts and with more moves of anions, for the surface without its Mg atom and 2 F. The vacancy was also searched without the limit on moves. Molecules' shapes and spins were searched with the learned potential OrbMol-v2. DFT relaxed the lowest one or few of each, and its own lowest is given. A lower form may exist.", "crystal": "The bulk crystal is MgF₂ in the space group P4_2/mnm, relaxed in r²SCAN+rVV10, with a 5×5×7 mesh of k-points."}, "known_errors": ["This sort of step hasn't been checked against measurements on surfaces.", "A search with twice the effort and another seed led DFT to a form of one of the changed surfaces over 0.1 eV lower in 11 of 46 repeated cases (by up to 1.33 eV). Those repeats were made without any deeper search. On halides, slabs with 1.5 to 2.1 times the atoms changed 12 cases' energies by 0.076 eV on average (2.1% of their mean size), and by at most 0.22. VASP, on the same structures and where it found the same total moments, changed 26 cases' energies by 0.035 eV on average (1.3% of their mean size), and by at most 0.18. A finer k-mesh changed 24 cases' energies by 0.007 eV on average (0.2% of their mean size), and by at most 0.08.", "With two or more ligands on the atom, one search alone can miss a far lower form. ", "Molecules and crystals passed our check of the changes between like cases, against measured or tabulated enthalpies, which include the vibrations that these energies lack. r²SCAN+rVV10's mean errors, with their shares of the enthalpies' mean size, were 0.17 eV (5%) for 19 sublimations of halides, 0.10 eV (9%) for 13 gaseous dimers and adducts, 0.31 eV (33%) for 9 gas reactions that each exchange two to four F for Cl (half of it from InF₃ alone) and 0.33 eV (35%) for 4 reactions that form gaseous acetylacetonates. In the first two groups its values mostly lie above the enthalpies. On r²SCAN+rVV10's structures the four shares were 4, 8, 50 and 52% in HSE06-D3(BJ); 11, 10, 39 and 46% in rev-vdW-DF2; 43, 42, 41 and 53% in RPBE; 4, 5, 35 and 24% in ωB97M-V.", "Energies are electronic ones, extrapolated to no smearing, with no zero-point, thermal or entropy terms and no spin–orbit coupling. They hold for this slab and coverage, and the slab's size wasn't varied for this case.", "These are differences between minima. No barrier was calculated, nor any decomposition of the ligands, and each gas is the one written molecule, though some would condense or form larger ones."], "values": [{"quantity": "energy to take up the last ligand", "definition": "[the starting surface] + TMEDA → [the surface with 1 TMEDA on its Mg atom]", "eV": {"r²SCAN+rVV10": -2.24, "HSE06-D3(BJ)": -2.16, "rev-vdW-DF2": -1.88, "RPBE": -0.18, "ωB97M-V": -2.27}, "agreement": "The 4 methods with dispersion agree on the sign, and span 0.39 eV, or 17% of r²SCAN+rVV10's value. RPBE, without dispersion, has the same sign as r²SCAN+rVV10."}, {"quantity": "energy for the atom to leave with its ligands", "definition": "[the surface with 1 TMEDA on its Mg atom] → [the surface without its Mg atom and 2 F] + MgF₂(TMEDA)", "eV": {"r²SCAN+rVV10": 6.15, "HSE06-D3(BJ)": 5.89, "rev-vdW-DF2": 5.24, "RPBE": 2.9, "ωB97M-V": 5.98}, "agreement": "The 4 methods with dispersion agree on the sign, and span 0.91 eV, or 15% of r²SCAN+rVV10's value. RPBE, without dispersion, has the same sign as r²SCAN+rVV10."}, {"quantity": "energy for the atom to leave as its plain halide", "definition": "[the starting surface] → [the surface without its Mg atom and 2 F] + MgF₂", "eV": {"r²SCAN+rVV10": 6.21, "HSE06-D3(BJ)": 5.95, "rev-vdW-DF2": 5.42, "RPBE": 4.37, "ωB97M-V": 5.95}, "agreement": "The 4 methods with dispersion agree on the sign, and span 0.79 eV, or 13% of r²SCAN+rVV10's value. RPBE, without dispersion, has the same sign as r²SCAN+rVV10."}, {"quantity": "energy of the whole removal from this site", "definition": "[the starting surface] + TMEDA → [the surface without its Mg atom and 2 F] + MgF₂(TMEDA)", "eV": {"r²SCAN+rVV10": 3.91, "HSE06-D3(BJ)": 3.73, "rev-vdW-DF2": 3.36, "RPBE": 2.72, "ωB97M-V": 3.71}, "agreement": "The 4 methods with dispersion agree on the sign, and span 0.55 eV, or 14% of r²SCAN+rVV10's value. RPBE, without dispersion, has the same sign as r²SCAN+rVV10."}, {"quantity": "energy of the vacancy's healing", "definition": "[the surface without its Mg atom and 2 F] → [the surface without its Mg atom and 2 F, with its other metal atoms free to change sites]", "eV": {"HSE06-D3(BJ)": -0.99, "rev-vdW-DF2": -1.0, "RPBE": -0.99, "ωB97M-V": -1.03}}, {"quantity": "energy of the whole removal from the bulk crystal", "definition": "[one Mg atom's share of the bulk crystal] + TMEDA → MgF₂(TMEDA)", "eV": {"r²SCAN+rVV10": 2.07, "HSE06-D3(BJ)": 2.02, "rev-vdW-DF2": 1.76, "RPBE": 1.38, "ωB97M-V": 1.94}, "agreement": "The 4 methods with dispersion agree on the sign, and span 0.31 eV, or 15% of r²SCAN+rVV10's value. RPBE, without dispersion, has the same sign as r²SCAN+rVV10."}], "notes": ["The energies of leaving and removal are to the vacancy at the atom's own site. Adding the energy of healing gives them once its neighbours have moved."], "states": {"about": "All of these are r²SCAN+rVV10's, unless a key names another method. An atom's number is its place in the cell, and a bonded neighbour is any atom within about 1.3 times the sum of the covalent radii. A slab's gap and edges are those of the whole thin slab at its k-points, surface states and underside included, so they aren't the material's own. Where a molecule has no bound empty level, its LUMO is a state of its box. The dipole is the whole cell's, and is positive where its positive end is on top. Numbers differ from state to state. Positions are those of the reacting atom, its ligands and their bonded neighbours, or of the atoms around a vacancy, with the vacuum along +z.", "each": [{"state": "the starting surface", "formula": "Mg₄₈F₉₆", "bonded_neighbours_Å": {"Mg47": "F111 1.91, F96 1.96, F128 1.96, F121 1.96, F118 1.96"}, "bonds_that_tie_it_to_the_surface_Å": {"Mg47": [1.91, 1.96, 1.96, 1.96, 1.96]}, "bader_charges_e": {"Mg47": 1.8}, "gap_eV": {"r²SCAN+rVV10": 6.8, "HSE06-D3(BJ)": 8.13}, "band_edges_from_the_vacuum_eV": {"r²SCAN+rVV10": {"highest_filled": -9.19, "lowest_empty": -2.39}, "HSE06-D3(BJ)": {"highest_filled": -10.33, "lowest_empty": -2.2}}, "dipole_e_Å": 0.01, "positions_Å": "Mg47 3.25 3.04 13.72; F96 2.03 4.55 13.90; F111 3.25 3.04 11.81; F118 4.48 1.52 13.90; F121 4.49 4.55 13.90; F128 2.03 1.52 13.91"}, {"state": "the surface with 1 TMEDA on its Mg atom", "formula": "Mg₄₈C₆H₁₆N₂F₉₆", "bonded_neighbours_Å": {"Mg47": "F96 1.98, F128 1.99, F121 1.99, F118 2.00, F111 2.06, N145 2.34"}, "bonds_that_tie_it_to_the_surface_Å": {"Mg47": [1.98, 1.99, 1.99, 2.0, 2.06]}, "ligands'_bonds_to_metal_atoms_Å": ["TMEDA: N145–Mg47 2.34, N150–Mg48 2.34"], "rise_from_its_starting_place_Å": 0.26, "bader_charges_e": {"Mg47": 1.79, "N145": -1.1, "N150": -1.1, "sum over the ligands": 0.06}, "gap_eV": {"r²SCAN+rVV10": 5.33, "HSE06-D3(BJ)": 6.23}, "band_edges_from_the_vacuum_eV": {"r²SCAN+rVV10": {"highest_filled": -6.73, "lowest_empty": -1.4}, "HSE06-D3(BJ)": {"highest_filled": -7.42, "lowest_empty": -1.2}}, "dipole_e_Å": 0.89, "positions_Å": "Mg47 3.24 3.01 13.98; Mg48 3.27 6.10 13.98; F96 2.00 4.56 13.94; F111 3.24 3.03 11.92; F118 4.52 1.48 13.79; F121 4.51 4.55 13.94; F128 2.00 1.46 13.89; N145 3.26 2.72 16.30; C146 2.00 2.31 16.94; C147 4.26 1.68 16.64; C148 3.76 3.98 16.90; C149 2.75 5.13 16.90; N150 3.25 6.39 16.30; C151 4.51 6.80 16.94; C152 2.25 7.43 16.64; H153 1.69 1.34 16.55; H154 2.15 2.22 18.03; H155 1.20 3.01 16.74; H156 3.96 0.72 16.21; H157 4.30 1.55 17.73; H158 5.24 1.95 16.27; H159 4.67 4.25 16.35; H160 4.07 3.77 17.93; H161 2.44 5.33 17.93; H162 1.84 4.86 16.35; H163 4.82 7.77 16.55; H164 4.36 6.89 18.03; H165 5.31 6.10 16.74; H166 2.21 7.56 17.73; H167 2.55 8.39 16.21; H168 1.27 7.16 16.27"}, {"state": "TMEDA", "formula": "C₆H₁₆N₂", "bader_charges_e": {"N6": -1.03}}, {"state": "the surface without its Mg atom and 2 F", "formula": "Mg₄₇F₉₄", "other_starts_relaxed_by_dft_lie_higher_by_eV": [0.09, 0.3], "bonded_neighbours_Å": {"F109": "Mg31 1.88, Mg29 1.89", "F94": "Mg47 1.87, Mg22 1.88", "F116": "Mg46 1.85, Mg34 1.88", "F125": "Mg20 1.86, Mg46 1.88", "Mg47": "F94 1.87, F131 1.89, F112 1.94, F97 2.03, F121 2.07", "Mg36": "F130 1.87, F131 1.88, F117 1.92, F119 2.04, F118 2.06", "Mg22": "F94 1.88, F127 1.89, F96 1.94, F126 1.98, F95 2.09", "Mg20": "F125 1.86, F133 1.90, F124 1.94, F126 1.99, F93 2.02"}, "gap_eV": {"r²SCAN+rVV10": 6.23, "HSE06-D3(BJ)": 7.53}, "dipole_e_Å": 0.28, "positions_Å": "Mg20 -0.02 1.34 13.72; Mg22 0.05 4.73 13.71; Mg36 6.48 4.38 13.76; Mg47 3.29 5.99 13.79; F94 1.91 4.73 13.98; F109 3.29 3.06 11.81; F116 4.62 1.34 13.96; F125 1.82 1.34 13.99"}, {"state": "MgF₂(TMEDA)", "formula": "MgC₆H₁₆N₂F₂", "bonded_neighbours_Å": {"Mg1": "F2 1.79, F3 1.79, N9 2.18, N4 2.18"}, "bader_charges_e": {"Mg1": 1.75, "F2": -0.9, "F3": -0.9, "N4": -1.12, "N9": -1.12}, "homo_lumo_gap_eV": {"r²SCAN+rVV10": 6.35, "HSE06-D3(BJ)": 6.81}, "positions_Å": "Mg1 7.98 7.49 9.32; F2 9.16 6.14 9.21; F3 6.24 7.93 9.29; N4 8.78 8.66 10.98; C5 7.71 9.38 11.67; C6 9.51 7.81 11.93; C7 9.71 9.59 10.31; C8 9.13 10.13 9.02; N9 8.85 9.05 8.06; C10 7.89 9.51 7.04; C11 10.08 8.57 7.41; H12 7.02 8.66 12.12; H13 8.11 10.04 12.45; H14 7.13 9.96 10.96; H15 8.81 7.14 12.43; H16 10.03 8.41 12.69; H17 10.23 7.20 11.38; H18 10.63 9.05 10.11; H19 9.97 10.43 10.98; H20 9.82 10.87 8.58; H21 8.19 10.64 9.22; H22 7.71 8.71 6.33; H23 6.94 9.75 7.53; H24 8.27 10.38 6.50; H25 10.56 9.38 6.84; H26 10.77 8.18 8.15; H27 9.83 7.75 6.74"}, {"state": "MgF₂", "formula": "MgF₂", "bonded_neighbours_Å": {"Mg1": "F3 1.74, F2 1.74"}, "bader_charges_e": {"Mg1": 1.78, "F3": -0.89}}, {"state": "the surface without its Mg atom and 2 F, with its other metal atoms free to change sites", "formula": "Mg₄₇F₉₄", "bonded_neighbours_Å": {"Mg22": "F95 1.91, F110 1.92, F120 1.97, F117 1.98, F127 1.99", "F110": "Mg22 1.92, Mg29 1.98, Mg31 1.99", "F117": "Mg46 1.95, Mg22 1.98, Mg34 2.05", "F95": "Mg22 1.91, Mg47 1.91", "F127": "Mg46 1.99, Mg22 1.99, Mg20 2.01", "F120": "Mg22 1.97, Mg47 1.97, Mg36 1.98", "Mg20": "F94 1.87, F133 1.90, F126 1.96, F93 2.01, F127 2.01", "Mg24": "F97 1.87, F128 1.90, F100 1.96, F99 2.01, F98 2.01"}, "gap_eV": {"r²SCAN+rVV10": 6.66, "HSE06-D3(BJ)": 7.96}, "dipole_e_Å": 0.46}]}, "run_times": ["r²SCAN+rVV10 relaxation in our DFT code, with the learned potential PET-MAD choosing the steps, 6 runs (141 to 168 atoms): 34 to 90 s each on 16 vCPUs (AMD EPYC).", "r²SCAN+rVV10 single point in our DFT code, with a search for lower electronic states, 6 runs (141 to 168 atoms): 56 to 130 s each on 16 vCPUs (AMD EPYC).", "search for low forms with the learned potential PET-MAD and D3(BJ), 5 runs (141 to 168 atoms): 1,572 to 3,923 s each on 16 vCPUs (AMD EPYC, Intel Xeon).", "search for low forms with the learned potential PET-MAD and D3(BJ) (144 atoms): 3,133 s on 32 vCPUs (AMD EPYC).", "rev-vdW-DF2 single point in our DFT code, with a search for lower electronic states, 4 runs (141 to 168 atoms): 37 to 98 s each on 16 vCPUs (AMD EPYC).", "RPBE single point in our DFT code, with a search for lower electronic states, 4 runs (141 to 168 atoms): 31 to 109 s each on 16 vCPUs (AMD EPYC, Intel Xeon).", "HSE06-D3(BJ) single point in our DFT code, with a search for lower electronic states (144 atoms): 17 s on one H100.", "ωB97M-V single point in our DFT code, with a search for lower electronic states, 3 runs (141 to 144 atoms): 32 to 34 s each on one H200.", "HSE06-D3(BJ) single point in our DFT code, with a search for lower electronic states (168 atoms): 465 s on 16 vCPUs (Intel Xeon).", "ωB97M-V single point in our DFT code, with a search for lower electronic states (168 atoms): 2,392 s on 16 vCPUs (Intel Xeon).", "search for a molecule's low forms with the learned potential OrbMol-v2, 3 runs (3 to 27 atoms): 19 to 60 s each on 8 vCPUs (AMD EPYC).", "r²SCAN+rVV10 relaxation of a molecule in our DFT code, with the learned potential OrbMol-v2 choosing the steps, 3 runs (3 to 27 atoms): 17 to 69 s each on 16 vCPUs (AMD EPYC, Intel Xeon).", "r²SCAN+rVV10 single point of a molecule in our DFT code, with a search for lower electronic states, 2 runs (3 to 24 atoms): 31 to 62 s each on 8 vCPUs (AMD EPYC).", "rev-vdW-DF2 single point of a molecule in our DFT code, with a search for lower electronic states, 2 runs (3 to 24 atoms): 17 to 32 s each on 8 vCPUs (AMD EPYC).", "RPBE single point of a molecule in our DFT code, with a search for lower electronic states, 2 runs (3 to 24 atoms): 12 to 18 s each on 8 vCPUs (AMD EPYC).", "HSE06-D3(BJ) single point of a molecule in our DFT code, with a search for lower electronic states (24 atoms): 14 s on one H200.", "ωB97M-V single point of a molecule in our DFT code, with a search for lower electronic states (24 atoms): 26 s on one H200.", "HSE06-D3(BJ) single point in our DFT code, with a search for lower electronic states, 2 runs (141 atoms): 14 to 17 s each on one H200.", "r²SCAN+rVV10 single point of a molecule in our DFT code, with a search for lower electronic states (27 atoms): 95 s on 16 vCPUs (Intel Xeon).", "rev-vdW-DF2 single point of a molecule in our DFT code, with a search for lower electronic states (27 atoms): 68 s on 16 vCPUs (Intel Xeon).", "RPBE single point of a molecule in our DFT code, with a search for lower electronic states (27 atoms): 38 s on 16 vCPUs (Intel Xeon).", "HSE06-D3(BJ) single point of a molecule in our DFT code, with a search for lower electronic states (27 atoms): 136 s on 16 vCPUs (Intel Xeon).", "ωB97M-V single point of a molecule in our DFT code, with a search for lower electronic states (27 atoms): 123 s on 16 vCPUs (AMD EPYC).", "HSE06-D3(BJ) single point of a molecule in our DFT code, with a search for lower electronic states (3 atoms): 21 s on 8 vCPUs (AMD EPYC).", "ωB97M-V single point of a molecule in our DFT code, with a search for lower electronic states (3 atoms): 62 s on 8 vCPUs (AMD EPYC).", "r²SCAN+rVV10 single point of the bulk crystal in our DFT code, with a search for lower electronic states (6 atoms): 4 s on 16 vCPUs (AMD EPYC).", "rev-vdW-DF2 single point of the bulk crystal in our DFT code, with a search for lower electronic states (6 atoms): 4 s on 16 vCPUs (AMD EPYC).", "RPBE single point of the bulk crystal in our DFT code, with a search for lower electronic states (6 atoms): 3 s on 16 vCPUs (AMD EPYC).", "HSE06-D3(BJ) single point of the bulk crystal in our DFT code, with a search for lower electronic states (6 atoms): 53 s on 16 vCPUs (AMD EPYC).", "ωB97M-V single point of the bulk crystal in our DFT code, with a search for lower electronic states (6 atoms): 18 s on one H200."]}